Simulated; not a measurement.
{"formula": "SrCa3IrO6", "space_group": "C2", "property": "Mössbauer parameters", "of": {"nucleus": "193Ir"}, "method": {"name": "r²SCAN", "program": "dft", "known_error": "These runs use the DFT code's usual PAW data, as the ground state did."}, "notes": ["The hyperfine field rests on the calculated magnetic order, leaves out its orbital and dipolar parts, which can be as large, and isn't given as a value. It has hardly been tested at this nucleus, and may be several times off.", "Spin–orbit coupling is left out, which can move the gradients at and beside Ir. In our tests it moved some heavy elements' by next to nothing, and Bi's in Bi₂Se₃ by over half.", "The gradients are those of the magnetic state, whose order, uneven filling of the orbitals or slight distortion can give a site a gradient or an asymmetry that the structure's symmetry forbids.", "The gradient at Ir depends on how its open d shell is filled, which spin–orbit coupling, left out here, can change. In our tests on four salts of Fe with nearly degenerate d orbitals, the splittings were mostly 1.6 to 3 times too large.", "The remaining notes are on the crystal's structure and ground state.", "The magnetic orders were compared without spin–orbit coupling, which is strong on Ir, and can change which is lowest.", "r²SCAN can choose the wrong magnetic order, or give one to a crystal that really has none."], "caution": "The crystal's structure or ground state is in some doubt; see the notes after the results.", "structure": {"cell": {"a": 9.153, "b": 9.657, "c": 6.613, "beta": 90.58}, "sites": [["Sr", "4c", 0.1855, 0, 0.1335], ["Ca", "2a", 0, 0.3285, 0], ["Ca", "2a", 0, 0.6819, 0], ["Ca", "2b", 0, 0.1802, 0.5], ["Ca", "2b", 0, 0.5343, 0.5], ["Ca", "4c", 0.1826, 0.8577, 0.6359], ["Ir", "4c", 0.2469, 0.6812, 0.2536], ["O", "4c", 0.0639, 0.79, 0.3059], ["O", "4c", 0.0719, 0.0693, 0.7936], ["O", "4c", 0.1236, 0.5092, 0.1778], ["O", "4c", 0.1289, 0.3501, 0.6674], ["O", "4c", 0.2429, 0.751, 0.9609], ["O", "4c", 0.2484, 0.1201, 0.4559]], "relaxed_in": "r²SCAN", "starting_structure": "a calculated one from the Materials Project"}, "values": {"sites": {"Ir": {"isomer_shift_mm_per_s": -0.78, "quadrupole_splitting_mm_per_s": -5.07, "Vzz_1e21_V_per_m2": -29.8, "asymmetry": 0.8, "Vzz_axis": "at 59° to its shortest bond (to O)", "contact_hyperfine_field_T": null}}}, "ground_state": {"method": "r²SCAN", "program": "dft", "energy_above_hull_meV_per_atom": 31, "magnetic_order": "antiferromagnetic", "kind_of_order_is_decided_in_this_method": false}, "notes_on_the_results": {"notes": ["The parameters are for atoms at rest. Velocities are for the γ ray of 73 keV. The splitting has the sign of eQVzz, for the ground level's tabulated quadrupole moment Q of +751 mb (Stone, IAEA, INDC(NDS)-0833, 2021).", "At Ir the calculation gives a contact hyperfine field of size 31.3 T.", "By Löwdin's projections in the DFT code, Ir's d orbitals hold 7.06 electrons, and dxy + dx²−y² − (dxz + dyz)/2 − dz² is −0.46, with z along the axis of Vzz. These counts move charge from anions to cations, so they compare only between sites with like neighbours, and to about 0.03 electron. A positive imbalance makes Vzz more positive, but uneven p orbitals, which aren't counted, often outweigh it.", "The isomer shift is against Ir metal, from the density at the nucleus by a straight line that is fitted to the measured shifts of 7 sites. So few sites make the known error itself unsure, and five of them are complex ions, which we calculated in salts of our own choice.", "The remaining notes are on the crystal's structure and ground state.", "Without a U, the gap in r²SCAN of a compound with moments on an open d shell can be several times too narrow.", "We don't give the band gap with spin–orbit coupling, which is in doubt."]}, "run_times": {"this_property": ["r²SCAN single point with electric field gradients (44 atoms, 180 k-points, spin-polarised): 3.1 min on 16 vCPUs (Intel Xeon).", "r²SCAN single point (44 atoms, 180 k-points, spin-polarised): 5.7 min on 16 vCPUs (AMD EPYC).", "Together these used 2.3 vCPU-hours."]}}